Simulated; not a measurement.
{"formula": "Pr(NO3)3·6H2O", "space_group": "P-1", "property": "band gap", "method": {"name": "HSE06, without phonons or spin–orbit coupling", "program": "our DFT code", "known_error": "In our tests on crystals of molecules or rare-gas atoms, HSE06's gap was 2 to 4.6 eV narrower than our G₀W₀'s and 3.8 narrower than one measured band gap, though 0.3 above one edge of absorption."}, "notes": ["The nitrate ion also absorbs light near 4.1 eV, by an excitation within the ion, which a band gap leaves out (in water at 303 nm: Holliman et al., 2017, Sci. Rep. 7, 11105).", "Real 4f levels can lie within the gap, and absorb light below it.", "Coordinates of k are in the reciprocal axes of the conventional cell.", "The remaining notes are on the crystal's structure and ground state.", "Pr is calculated as trivalent, with its 4f electrons held in the core, so their moment and levels are left out. Its PAW file is pslibrary's, regenerated with an added f projector that was set by agreement with VASP.", "Pr's filled 4f level can really lie above the anions' bands, and narrow the gap greatly. Pr₂O₃'s measured optical gap is 3.9 eV (quoted by Boust et al., arXiv:2110.00400), while in our test HSE06 gave 5.3 with Pr's 4f shell frozen."], "structure": {"cell": {"a": 6.558, "b": 8.987, "c": 11.583, "alpha": 69.11, "beta": 88.39, "gamma": 70.72}, "sites": [["N", "2i", 0.0629, 0.1636, 0.0065], ["N", "2i", 0.0712, 0.1656, 0.6739], ["N", "2i", 0.1818, 0.2671, 0.3154], ["H", "2i", 0.2044, 0.5348, 0.991], ["H", "2i", 0.2199, 0.5331, 0.4828], ["H", "2i", 0.2455, 0.8413, 0.4378], ["H", "2i", 0.2756, 0.834, 0.88], ["H", "2i", 0.3, 0.7533, 0.2129], ["H", "2i", 0.3652, 0.8957, 0.1121], ["H", "2i", 0.3945, 0.3595, 0.0281], ["H", "2i", 0.3856, 0.6784, 0.6332], ["H", "2i", 0.4105, 0.3585, 0.5429], ["H", "2i", 0.3973, 0.663, 0.7742], ["H", "2i", 0.4285, 0.8932, 0.4745], ["H", "2i", 0.4582, 0.871, 0.7981], ["Pr", "2i", 0.1948, 0.4031, 0.7742], ["O", "2i", 0.0024, 0.0727, 0.098], ["O", "2i", 0.0275, 0.0736, 0.6295], ["O", "2i", 0.0664, 0.6935, 0.0634], ["O", "2i", 0.0754, 0.6991, 0.3235], ["O", "2i", 0.0932, 0.3382, 0.3895], ["O", "2i", 0.1024, 0.3379, 0.203], ["O", "2i", 0.2545, 0.1164, 0.979], ["O", "2i", 0.2589, 0.1334, 0.7193], ["O", "2i", 0.2857, 0.4481, 0.9596], ["O", "2i", 0.2979, 0.4492, 0.5614], ["O", "2i", 0.3406, 0.1356, 0.3505], ["O", "2i", 0.3914, 0.6015, 0.7197], ["O", "2i", 0.3891, 0.7952, 0.4842], ["O", "2i", 0.4195, 0.7803, 0.8588], ["O", "2i", 0.4219, 0.7809, 0.1734]], "relaxed_in": "r²SCAN+rVV10", "starting_structure": "a measured one from the Crystallography Open Database"}, "values": {"band_gap_eV": 5.36, "gap_type": "direct", "valence_top_at": "zone-boundary point k = (0, 0.5, 0)", "conduction_bottom_at": "zone-boundary point k = (0, 0.5, 0)", "least_direct_gap_eV": 5.36}, "ground_state": {"method": "r²SCAN+rVV10", "program": "our DFT code", "energy_above_hull_meV_per_atom": 0, "band_gap_eV": 3.87, "magnetic_order_without_4f_moments": "none"}, "run_times": {"this_property": ["Our DFT code, HSE06 single point with band energies (62 atoms, 12 k-points, bands at 6 k-points): 5.2 min on 32 vCPUs (AMD EPYC)."]}}